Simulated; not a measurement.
{"formula": "Cr2MnC", "space_group": "Cmcm", "property": "Bader charges", "method": {"name": "r²SCAN, with Bader's analysis of the density", "program": "our DFT code", "known_error": "In our tests on over 100 crystals, our DFT code's and VASP's mean charges of an element differed by 0.01 e in the median, and by about 0.3 e at most, in perchlorates, where our DFT code's match a calculation with all the electrons."}, "notes": ["A Bader charge is not an oxidation state: in a salt it's usually smaller, and in an alloy it also counts how the atoms share the space.", "Our own script averages the atoms' charges, and gives any maximum of the density on a bond between two like atoms of a non-metal or metalloid to those atoms.", "Electrons between the atoms, as in an electride, count as an atom's unless the density has a maximum there.", "The remaining notes are on the crystal's structure and ground state.", "r²SCAN puts the magnetic metals Cr, Fe and Co too low in energy beside many of their compounds, so one that has been made can seem unstable, most of all where that element is among its competing phases.", "r²SCAN can give a metal moments that are too large, or that the real one lacks, and can choose the wrong order."], "values": {"mean_charges_e": {"Cr": 0.54, "Mn": 0.47, "C": -1.56}, "mean_basin_volumes_Å3": {"Cr": 10.2, "Mn": 10.9, "C": 9.4}}, "structure": {"cell": {"a": 2.85, "b": 8.666, "c": 6.606}, "sites": [["Cr", "8f", 0, 0.1503, 0.0631], ["Mn", "4c", 0, 0.4328, 0.25], ["C", "4c", 0, 0.7502, 0.25]], "relaxed_in": "r²SCAN", "starting_structure": "a calculated one from the Alexandria database"}, "ground_state": {"method": "r²SCAN", "program": "our DFT code", "energy_above_hull_meV_per_atom": 92, "magnetic_order": "antiferromagnetic"}, "run_times": {"this_property": ["Our DFT code, r²SCAN single point with Bader charges (16 atoms, 600 k-points, spin-polarised): 59 s on 16 vCPUs (AMD EPYC)."]}}